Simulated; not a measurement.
{"series": "Ions by the loss of CO from W(CO)2L (L neutral), in the gas", "what_changes": "the ligand L", "about": "These values are gathered from the members' own records, and the series may have further members that aren't given here. A pair of members is compared in the methods that have both. The methods disagree on it if two put it in opposite orders, each by more than any stated margin, and it's otherwise too close to tell if one is within that margin. Signs are counted likewise. A percentage is null where the mean size is within the margin. Agreement between methods doesn't show that they're right.", "quantities": [{"quantity": "the threshold at 0 K of dissociative ionisation, in eV", "methods_and_checks": ["A threshold is the least energy that an electron has to bring for the parts at rest, with no barrier or resonance calculated, and a negative one means that the step gives out energy. Single points in PySCF, in a triple-zeta basis with diffuse functions (quadruple zeta for CCSD(T)), on ωB97X-D3(BJ) structures, with a shared spin–orbit shift and, unless the value is vertical, zero-point energy. A member may never have been made. Each ion has the lowest form that any start reached. Other isomers weren't searched for, and may lie lower. The check that follows covers only the members that are marked as within it. On 16 measured thresholds of dissociative ionisation (of halomethanes, three hydrides and three carbonyls), ωB97M-V is off by a mean of 0.25 eV (2.1%), which passes the limit of 3% that was set beforehand, as do its trends."], "members": [{"member": "e⁻ + W(C6H6)(CO)2 → W(C6H6)(CO)⁺ + CO + 2 e⁻ (L = C6H6, benzene)", "note": "ωB97M-V lies 0.50 eV outside the other functionals' range for this value, so the main value is unsure. In smaller compounds of transition metals where it did so, CCSD(T) usually lay towards the others.", "ωB97M-V": 8.59, "PBE0-D3(BJ)": 9.09, "r²SCAN-D4": 9.32, "B2GP-PLYP-D3(BJ)": 9.17}, {"member": "e⁻ + W(CO)3 → W(CO)2⁺ + CO + 2 e⁻ (L = CO, carbonyl)", "note": "ωB97M-V is 0.42 eV from CCSD(T) for this value, so the main value is unsure. CCSD(T) is unsure, since its triples move it by 0.70 eV for this value. Its own record has more doubts.", "ωB97M-V": 9.69, "PBE0-D3(BJ)": 10.34, "r²SCAN-D4": 10.56, "B2GP-PLYP-D3(BJ)": 10.51, "CCSD(T)": 10.11}, {"member": "e⁻ + W(CO)2(NO) → W(CO)(NO)⁺ + CO + 2 e⁻ (L = NO, nitrosyl)", "note": "The methods disagree on the spin of W(CO)(NO)⁺: the singlet is lower in B2GP-PLYP-D3(BJ), by up to 0.35 eV. The relaxed W(CO)(NO)⁺ is taken as the triplet in every method. In the reference determinant of B2GP-PLYP-D3(BJ), W(CO)2(NO) is a mixture of spins (⟨S²⟩ is 0.92, against 0.75 for a pure doublet), which makes B2GP-PLYP-D3(BJ) less sure. Its own record has more doubts.", "ωB97M-V": 9.03, "PBE0-D3(BJ)": 9.59, "r²SCAN-D4": 9.8, "B2GP-PLYP-D3(BJ)": 9.99, "CCSD(T)": 9.3}, {"member": "e⁻ + W(CO)2(N2) → W(CO)(N2)⁺ + CO + 2 e⁻ (L = N2, dinitrogen)", "note": "CCSD(T) is unsure, since its triples move it by 1.00 eV for this value.", "ωB97M-V": 8.82, "PBE0-D3(BJ)": 9.66, "r²SCAN-D4": 10.0, "B2GP-PLYP-D3(BJ)": 9.82, "CCSD(T)": 9.16}, {"member": "e⁻ + W(CO)2(PH3) → W(CO)(PH3)⁺ + CO + 2 e⁻ (L = PH3, phosphine)", "note": "ωB97M-V is 0.38 eV from CCSD(T) for this value, so the main value is unsure. CCSD(T) is unsure, since its triples move it by 0.94 eV for this value.", "ωB97M-V": 8.6, "PBE0-D3(BJ)": 9.28, "r²SCAN-D4": 9.53, "B2GP-PLYP-D3(BJ)": 9.54, "CCSD(T)": 8.98}, {"member": "e⁻ + W(CO)2(NH3) → W(CO)(NH3)⁺ + CO + 2 e⁻ (L = NH3, ammine)", "note": "CCSD(T) is unsure, since its triples move it by 0.75 eV for this value.", "ωB97M-V": 7.71, "PBE0-D3(BJ)": 8.22, "r²SCAN-D4": 8.44, "B2GP-PLYP-D3(BJ)": 8.37, "CCSD(T)": 7.91}], "agreement": {"margin": 0.05, "all methods": {"on_each_member's_sign": {"agree": 6, "disagree": 0}, "on_each_pair's_order": {"agree": 13, "disagree": 1, "too_close_to_tell": 1}}, "PBE0-D3(BJ) against ωB97M-V": {"on_each_member's_sign": {"agree": 6, "disagree": 0}, "on_each_pair's_order": {"agree": 13, "disagree": 1, "too_close_to_tell": 1}, "mean_difference": 0.623, "mean_absolute_difference_as_percent_of_the_mean_size": 7.1, "mean_absolute_difference_in_changes_between_members_as_percent_of_their_mean_size": 20.1}, "r²SCAN-D4 against ωB97M-V": {"on_each_member's_sign": {"agree": 6, "disagree": 0}, "on_each_pair's_order": {"agree": 13, "disagree": 1, "too_close_to_tell": 1}, "mean_difference": 0.868, "mean_absolute_difference_as_percent_of_the_mean_size": 9.9, "mean_absolute_difference_in_changes_between_members_as_percent_of_their_mean_size": 25.8}, "B2GP-PLYP-D3(BJ) against ωB97M-V": {"on_each_member's_sign": {"agree": 6, "disagree": 0}, "on_each_pair's_order": {"agree": 14, "disagree": 0, "too_close_to_tell": 1}, "mean_difference": 0.827, "mean_absolute_difference_as_percent_of_the_mean_size": 9.5, "mean_absolute_difference_in_changes_between_members_as_percent_of_their_mean_size": 27.3}, "CCSD(T) against ωB97M-V": {"on_each_member's_sign": {"agree": 5, "disagree": 0}, "on_each_pair's_order": {"agree": 10, "disagree": 0}, "mean_difference": 0.322, "mean_absolute_difference_as_percent_of_the_mean_size": 3.7, "mean_absolute_difference_in_changes_between_members_as_percent_of_their_mean_size": 12.5}}}, {"quantity": "the threshold at 0 K of dissociative attachment, with the electron on what remains, in eV"}]}